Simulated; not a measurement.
{"formula": "Li3Al(BO3)2", "space_group": "P-1", "property": "lattice thermal conductivity", "of": {"temperature_K": 300}, "method": {"name": "the phonons' Boltzmann equation with three-phonon, four-phonon and isotope scattering, and wave-like tunnelling between branches, on forces from r²SCAN", "program": "The DFT code, phono3py 4.13 and FourPhonon 1.3, with our own scripts for the force constants", "known_error": "In our test of r²SCAN near 300 K on 44 crystals that are bonded in three dimensions, it lay typically 13% above single crystals' measured values and 50% above polycrystals', and one in ten was off by a factor of 2."}, "notes": ["The conductivity is a mean over directions, for the perfect lattice as it is at 0 K, whether or not that survives to this temperature.", "The force constants were fitted to the forces in 142 randomly displaced supercells, with Born charges found by perturbation theory with r²SCAN.", "The strongest bonds set the cubic forces' share, which says little of a loosely held atom.", "The carriers' medians are weighted by the heat that each mode carries, and that of the free path needn't be the product of the other two. These medians follow whichever modes still carry the heat, so more scattering can raise them.", "The carriers' speed along a direction is only its part that way, and the figures that name no direction are of the mean.", "Branches are counted from the lowest at each wavevector.", "The phonons' mesh has 245 wavevectors, and a listed mode's share of the heat is that of all its equivalent wavevectors together. The modes nearest Γ also stand for the longer waves that the mesh misses, so their shares, and those of the lowest frequencies, depend on the mesh.", "Tunnelling between branches is in the conductivity, and is left out of the shares of the heat and of the medians.", "An element's sites are numbered in the order in which the structure lists them.", "Wavevectors q are in the reciprocal axes of the conventional cell.", "The remaining notes are on the crystal's structure and ground state.", "The gap in r²SCAN is typically 20 to 30% too narrow, by our tests."], "caution": "The crystal's structure or ground state is in some doubt; see the notes after the results.", "values": {"conductivity_W_per_m_K": 5.3, "conductivity_by_axis_W_per_m_K": {"a": 6.8, "b": 3.7, "c": 4.5}, "principal_conductivities_W_per_m_K": [2.7, 6.2, 7.0], "isotopically_pure_conductivity_W_per_m_K": 5.4, "conductivity_in_100_nm_grains_W_per_m_K": 3.9, "conductivity_by_axis_within_one_100_nm_grain_W_per_m_K": {"a": 5.2, "b": 2.6, "c": 3.3}, "frequency_below_which_heat_is_carried_in_100_nm_grains_cm-1": {"50%": 93, "90%": 290}, "percent_of_heat_by_the_lowest_three_branches_in_100_nm_grains": 70, "lattice_thermal_diffusivity_mm2_per_s": 2.0, "isochoric_heat_capacity_MJ_per_m3_K": 2.65, "heat_carriers": {"median_free_path_nm": 33, "median_speed_km_per_s": 3.8, "median_lifetime_ps": 7.1, "percent_of_heat_capacity_that_carries_half_the_heat": 0.65}, "heat_carriers_along_the_best_direction": {"median_speed_km_per_s": 3.3, "median_lifetime_ps": 6.8, "percent_of_heat_capacity_that_carries_half_the_heat": 0.44}, "heat_carriers_along_the_worst_direction": {"median_speed_km_per_s": 2.2, "median_lifetime_ps": 8.6, "percent_of_heat_capacity_that_carries_half_the_heat": 0.31}, "frequency_below_which_heat_is_carried_cm-1": {"50%": 75, "90%": 227}, "percent_of_heat_by_frequency_cm-1": {"0 to 50": 21, "50 to 100": 46, "100 to 150": 16, "150 to 200": 5, "200 to 250": 3, "250 to 300": 2, "300 to 350": 1, "350 to 400": 1, "over 400": 5}, "percent_of_heat_by_branch": {"1": 25, "2": 40, "3": 14, "4": 2, "5": 2, "6": 1, "7 to 72": 16}, "modes_that_carry_the_most_heat": [{"branch": 2, "at": "q = (0, 1/7, 0)", "equivalent_wavevectors": 2, "frequency_cm-1": 39, "speed_km_per_s": 5.0, "lifetime_ps": 46, "percent_of_heat": 5.7}, {"branch": 2, "at": "q = (1/7, 0, 0)", "equivalent_wavevectors": 2, "frequency_cm-1": 52, "speed_km_per_s": 5.3, "lifetime_ps": 20, "percent_of_heat": 3.8}, {"branch": 1, "at": "q = (0, 0, 1/5)", "equivalent_wavevectors": 2, "frequency_cm-1": 34, "speed_km_per_s": 3.8, "lifetime_ps": 35, "percent_of_heat": 2.8}, {"branch": 2, "at": "q = (1/7, 0, 1/5)", "equivalent_wavevectors": 2, "frequency_cm-1": 66, "speed_km_per_s": 4.9, "lifetime_ps": 17, "percent_of_heat": 2.2}, {"branch": 2, "at": "q = (1/7, −1/7, 0)", "equivalent_wavevectors": 2, "frequency_cm-1": 69, "speed_km_per_s": 5.3, "lifetime_ps": 14, "percent_of_heat": 2.1}, {"branch": 1, "at": "q = (1/7, 0, 0)", "equivalent_wavevectors": 2, "frequency_cm-1": 39, "speed_km_per_s": 3.9, "lifetime_ps": 20, "percent_of_heat": 2.1}, {"branch": 2, "at": "q = (1/7, 0, −1/5)", "equivalent_wavevectors": 2, "frequency_cm-1": 69, "speed_km_per_s": 5.0, "lifetime_ps": 16, "percent_of_heat": 2.1}, {"branch": 2, "at": "q = (0, 0, 1/5)", "equivalent_wavevectors": 2, "frequency_cm-1": 44, "speed_km_per_s": 5.1, "lifetime_ps": 14, "percent_of_heat": 2.0}], "heat_capacity_weighted_anharmonic_linewidth_percent_of_frequency": 2.6, "cubic_forces_at_classical_thermal_displacements_percent_of_harmonic": 14, "four_phonon_percent_of_heat_carrying_phonons_scattering": 13, "tunnelling_percent_of_conductivity": 12}, "structure": {"cell": {"a": 4.871, "b": 6.159, "c": 7.879, "alpha": 74.61, "beta": 89.29, "gamma": 89.49}, "sites": [["Li", "2i", 0.1682, 0.2626, 0.3892], ["Li", "2i", 0.1765, 0.9687, 0.7385], ["Li", "2i", 0.3192, 0.1037, 0.0716], ["Al", "2i", 0.3508, 0.4471, 0.7278], ["B", "2i", 0.1642, 0.6732, 0.0901], ["B", "2i", 0.3414, 0.8215, 0.4301], ["O", "2i", 0.1208, 0.3377, 0.8978], ["O", "2i", 0.2085, 0.9904, 0.3192], ["O", "2i", 0.2266, 0.7059, 0.592], ["O", "2i", 0.2924, 0.8366, 0.9681], ["O", "2i", 0.3103, 0.5139, 0.2167], ["O", "2i", 0.3882, 0.2419, 0.6045]], "relaxed_in": "r²SCAN", "starting_structure": "a measured one from the Crystallography Open Database"}, "ground_state": {"method": "r²SCAN", "program": "dft", "energy_above_hull_meV_per_atom": 16, "magnetic_order": "none"}, "notes_on_the_results": {"notes": ["The direction of the lowest principal value lies 31° from b.", "The conductivity would be 17% higher without four-phonon scattering, and unchanged in the relaxation-time approximation.", "Our own correction for the longest sound waves, which phono3py's mesh samples poorly, gives 16% of the conductivity.", "The grains' walls are taken to scatter every phonon. The conductivity in grains includes 0.65 W/(m K) of tunnelling, which was calculated again with the walls' scattering added to the modes' widths. The values by axis within one grain include tunnelling.", "Tunnelling isn't calculated again for the mean values without four-phonon scattering and with one isotope of each element, but is held at 0.65 W/(m K).", "By the fitted force constants, the lowest optical mode at Γ is 115 cm⁻¹, with 64% of its kinetic energy on O (22% on O3 and 16% on O1) and 21% on Al; and the lowest mode of the waves that double the cell, at q = (0, 0, 1/2), is 75 cm⁻¹, moving the atoms mostly along b, with 55% of its kinetic energy on O (15% on O3 and 14% on O6), 23% on Al, 12% on Li and 11% on B. A mode can be low because its atoms are heavy, so these shares needn't show which atom is held most loosely.", "A separate calculation of its harmonic spectrum, by frozen waves, found no imaginary mode at its own wavevectors.", "The remaining notes are on the crystal's structure and ground state.", "Learned potentials relaxed some other structures of this formula and put them higher, and DFT didn't calculate them, so one may still be lower."]}, "run_times": {"this_property": ["Drawing of randomly displaced supercells: 5 s on 4 vCPUs (AMD EPYC).", "r²SCAN single point, 134 runs: from 5 s (72 atoms, 2×2×2 k-mesh) to 18 s (120 atoms, 2×2×2 k-mesh) on 16 vCPUs, summing to 20 min.", "r²SCAN single point, 12 runs (72 atoms, 4 k-points): 10 to 13 s each on 4 vCPUs (AMD EPYC), summing to 2.3 min.", "r²SCAN DFPT permittivity and Born charges with their ground state (24 atoms, 48 k-points, further k-points of its own for the field's response): 15 s on 16 vCPUs (AMD EPYC).", "phono3py and FourPhonon, phonon Boltzmann transport with three-phonon scattering and randomly sampled four-phonon processes, after a fit of force constants to given forces (24 atoms, 245 three-phonon q-points): 30 min on 16 vCPUs (Intel Xeon).", "Together these used 14 vCPU-hours."]}}